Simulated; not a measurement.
{"property": "core-level binding energies and their shifts (XPS)", "surface": "bare Cu₂O(111)", "species": "HBr (hydrogen bromide), after a reaction on the surface. It is split into Br (bonded to the surface's Cu) and H (bonded to the surface's O). Within the adsorbate 1 Br–H bond opened.", "structure_from": "r²SCAN+rVV10 in our DFT code relaxed it, after a search with a learned potential. That search was for the whole adsorbate and met this product on the way, so other products may lie lower, and the barrier to it wasn't calculated.", "series": ["Core levels of the products of the adsorption of the hydrogen halides on bare Cu₂O(111), changing the halogen", "Core levels of the products of the adsorption of HBr on bare oxides, changing the oxide"], "slab": "The slab was cut from the bulk crystal, with 4 trilayers, of which the lowest 2 are held. Its back is bare and relaxed. Here its cell has 32 O, 64 Cu, Br and H in all, on 1.24 nm², which makes 0.81 of the added species per nm². This is the stoichiometric face, whose singly bonded Cu have sunk sideways, 1.6 Å from their sites, and move easily. A face without them may be more stable, and wasn't tried. The clean face is metastable, as a rearranged form of a slab of 96 atoms lies about 0.1 eV lower in r²SCAN+rVV10.", "definition": "A binding energy is the energy that takes one electron out of that atom's core shell, with the other electrons relaxed and the nuclei held, as in the main line of an X-ray photoelectron spectrum (XPS). It counts from the clean face's vacuum level, with the substrate's own lines held where they are on the clean face, as spectra are aligned in practice. A measured spectrum counts from the sample's Fermi level, and so lies several eV lower, so it's the distances between the lines here, the substrate's included, that compare with one. A shift is this line less the other, so that a positive one is a higher binding energy. Its initial-state part is the change in the depth of the shell's Kohn–Sham level without a hole, and its final-state part is the rest, which is negative where the hole is better screened. Satellites, multiplets and vibrations are left out.", "method": "Plane-wave PAW DFT in VASP 6.6.1, in r²SCAN, HSE06 and PBEsol, all on that one structure, with a cutoff of 450 eV, real-space projectors, Gaussian smearing of 0.05 eV, the Γ point, and the Coulomb kernel cut off across the vacuum. The PAW files are O, Cu, Br_GW and H. Each energy is the difference of two self-consistent total energies, with and without the hole (ΔSCF). The hole is spherical and has no spin, and the rest of the core is frozen. The runs have no spin. The electron leaves the slab. Our own classical correction turns the thin slab, with a hole in every cell, into a thick solid with one hole. It treats the hole as a charge in a layered dielectric (after Komsa and Pasquarello, Phys. Rev. Lett. 110, 095505, 2013), whose permittivity is the slab's own answer to a field in r²SCAN. With a hole the bands' fillings are held, with few or no empty bands, so VASP's warnings of too few bands and of their order are expected. The energy is minimised until a step gains under 3 meV, or for at most 16 steps (twice, if those still gain over 30), in PBEsol from the ground state's orbitals, and then in each other functional from the last one's. That aims at the state which grows out of the ground state, though where the hole pulls an empty level down, electrons can drift into it. Charges are Bader's, from critic2, and count the hole's own. They're only a rough guide to a shift, since a hole makes its atom's basin swell, and the border between two atoms of one element moves easily. So a species' gain of Bader electrons overstates what the hole draws from the slab, most of all where its atom is bonded to the surface. A bond here is a distance within about 0.4 Å of the sum of two covalent radii.", "scale": "The calculation gives only differences, so each functional is made to match one measured line of each element, which no shift depends on: Br 3d5/2 at 77.36 eV in HBr gas (as given by Beach, 1985); Cu 2p3/2 at 932.7 eV from the Fermi level in copper (as given by the X-Ray Data Booklet), with HSE06 made to match r²SCAN on Cu(hfac)(vtms) gas instead; O 1s at 539.9 eV in H2O gas (as given by Ozaki et al., 2016). ", "known_errors": "Our lab check was on OH, water and small molecules on oxides, half of them on TiO₂. r²SCAN missed 14 measured shifts between two lines of one element in one sample by 0.30 eV on average, or 11% of their mean size (HSE06 by 0.31 eV and PBEsol by 0.29 eV), and by 1.1 at most, and had the right sign in 14 of the 14 of 0.2 eV or more. It missed 4 distances between lines of unlike elements by 0.34 eV on average, or 0.16% (HSE06 by 0.26 eV and PBEsol by 0.53 eV), and by 0.5 at most. That met our own marks. It had no case like this one, with such a species on this sort of substrate, so these values' errors may be larger. A transition metal's own line in a compound is less sure: r²SCAN missed 6 measured shifts of Ti, Cr, Fe and Co between gases by 0.45 eV on average, or 18% (HSE06 by 0.30 eV). The scale of Cu is set in a metallic crystal, and carries over to other materials less well. On such scales r²SCAN's binding energies of gases were off from measurements by -0.1 to +0.1 eV for Sn, -1.2 to -0.3 eV for Ti, -1.1 to -0.3 eV for Cr, +0.3 to +0.4 eV for Fe and +0.2 to +0.9 eV for Co (at most 0.3%), and no other element was tested. A distance between such a line and another element's has that error too, and shifts between like compounds should be surer. On the molecules by which we chose the PAW files, r²SCAN's shifts differed on average from those of all-electron PySCF, whose whole core relaxes, by 0.08 eV for Br (3%; 4 molecules; 0.01 eV in the final-state part alone), 0.09 eV for Cu (16%; 3 molecules; 0.10 eV in the final-state part alone) and 0.03 eV for O (2%; 8 molecules; 0.05 eV in the final-state part alone). In tests on a few insulators and semiconductors, a line moved by 0.03 eV on average and 0.16 at most with the holes twice as far apart, at the same coverage (21 holes, in PBEsol); by 0.03 eV on average and 0.10 at most with a thicker slab (9 holes, in PBEsol); by 0.01 eV on average and 0.08 at most with a finer k-mesh (15 holes, in PBEsol); by 0.03 eV on average and 0.13 at most with a cutoff of 600 eV and exact projectors (9 holes, in r²SCAN). Between our thin slabs of one compound, the distance of the substrate's own lines from each other varies by up to about 0.4 eV (0.7 in SrTiO₃). No shift of a surface species from a free molecule was checked against measurements, and such a one also has the error of the face's vacuum level. The lines are for this coverage, and include the field of the species in the other cells. In three PBEsol tests outside metals, a quarter of the coverage moved a line by 0.14 to 0.37 eV, or 14 to 27% of the species' change to the vacuum level. A line also depends on its structure: bonds 0.02 Å shorter moved one molecule's Hf 4f by 0.22 eV.", "substrate": {"about": "Its own lines are of a hole on one atom near the clean slab's middle, which is only 4 Å under its outermost atoms, moved by their initial-state shifts to the mean of that element's atoms there.", "binding_energy_eV": {"Cu 2p3/2": {"r²SCAN": 937.39, "HSE06": 937.46, "PBEsol": 937.4}, "O 1s": {"r²SCAN": 535.73, "HSE06": 535.67, "PBEsol": 536.01}}, "standard_deviation_of_those_atoms'_levels_in_r²SCAN_eV": {"Cu": 0.1, "O": 0.0}, "electronic_permittivity_in_the_slab's_middle_in_r²SCAN": 9.9, "change_of_the_vacuum_level_from_the_clean_face's_in_r²SCAN_eV": 0.08}, "lines": [{"line": "Br 3d5/2", "atom": "Br1", "which_is": "Br, bonded to Cu of the surface", "atoms_like_it_with_itself": 1, "bond_lengths_ang": {"surface Cu": [2.23]}, "height_over_the_clean_face's_outermost_heavy_atom_ang": 1.5, "binding_energy_eV": {"r²SCAN": 73.53, "HSE06": 73.47, "PBEsol": 73.63}, "shifts": [{"from": "free HBr's Br bonded to H", "eV": {"r²SCAN": -3.83, "HSE06": -3.89, "PBEsol": -3.73}, "initial-state_part_in_r²SCAN_eV": -0.81, "final-state_part_in_r²SCAN_eV": -3.02}], "in_r²SCAN": {"bader_charge_without_and_with_the_hole_e": [-0.53, 0.1], "species'_gain_of_bader_electrons_with_the_hole": 0.38, "correction_for_the_hole's_images_already_included_eV": 2.44}}, {"line": "Cu 2p3/2", "atom": "Cu2", "which_is": "surface Cu bonded to O, and to Br of the species", "atoms_like_it_with_itself": 1, "bond_lengths_ang": {"O": [1.86], "species Br": [2.23]}, "height_over_the_clean_face's_outermost_heavy_atom_ang": -0.6, "binding_energy_eV": {"r²SCAN": 937.62, "HSE06": 937.66, "PBEsol": 937.62}, "shifts": [{"from": "the substrate's own line", "eV": {"r²SCAN": 0.22, "HSE06": 0.2, "PBEsol": 0.23}, "initial-state_part_in_r²SCAN_eV": -0.16, "final-state_part_in_r²SCAN_eV": 0.38}], "in_r²SCAN": {"bader_charge_without_and_with_the_hole_e": [0.44, 1.0], "correction_for_the_hole's_images_already_included_eV": 2.18}}, {"line": "O 1s", "atom": "O3", "which_is": "surface O bonded to H and 3 Cu", "atoms_like_it_with_itself": 1, "bond_lengths_ang": {"H": [0.97], "Cu": [1.85, 1.93, 1.94]}, "height_over_the_clean_face's_outermost_heavy_atom_ang": -0.1, "binding_energy_eV": {"r²SCAN": 537.9, "HSE06": 537.89, "PBEsol": 538.0}, "shifts": [{"from": "the substrate's own line", "eV": {"r²SCAN": 2.17, "HSE06": 2.22, "PBEsol": 1.99}, "initial-state_part_in_r²SCAN_eV": 1.05, "final-state_part_in_r²SCAN_eV": 1.12}], "in_r²SCAN": {"bader_charge_without_and_with_the_hole_e": [-1.24, -0.88], "correction_for_the_hole's_images_already_included_eV": 2.21}}], "agreement_of_the_functionals": {"shifts_whose_sign_they_agree_on": 3, "shifts_whose_sign_they_disagree_on": 0, "their_mean_span": "0.14 eV, or 7% of the shifts' mean size"}, "clean_face's_top_atoms'_binding_energies_in_r²SCAN_eV": ["O bonded to 3 Cu, 0.0 Å deep: 535.11", "Cu bonded to 2 O, 0.7 Å deep: 937.66", "O bonded to 4 Cu, 1.1 Å deep: 536.13", "Cu bonded to O, 1.2 Å deep: 937.54", "O bonded to 4 Cu, 2.5 Å deep: 535.58"], "structure": {"about": "In Å, with z along the outward normal. The atoms with lines are numbered, and the rest of the species and the slab's nearest atoms follow.", "cell_ang": [[11.965, 0.0, 0.0], [-5.982, 10.362, 0.0], [0.0, 0.0, 21.0]], "atoms": ["Br1 0.00 0.00 0.00", "Cu2 0.41 0.46 -2.14", "O3 -2.67 -0.97 -1.64", "H -2.48 -0.90 -0.69", "Cu -4.04 -2.11 -2.17", "O 0.80 0.63 -3.96", "Cu -2.31 0.75 -2.41", "Cu -1.05 -1.71 -2.40", "Cu -0.76 -0.15 -4.59", "Cu -0.58 3.13 -2.21", "Cu 2.39 2.71 -2.07", "Cu 0.84 2.36 -4.62", "Cu 2.07 -2.23 -2.03", "Cu 2.28 -0.24 -4.63", "O 0.99 3.63 -1.46", "Cu -3.73 -0.05 -4.63", "Cu -5.80 -0.42 -2.56", "O 0.42 -2.84 -2.57", "Cu -8.19 -0.02 -2.06", "Cu -2.25 -2.63 -4.61", "O -2.32 2.61 -2.56"]}, "run_times": ["the ground state of a slab in VASP, in PBEsol and then r²SCAN and then HSE06, with its answer to a field (98 atoms): 2,078 s on 16 vCPUs (Intel Xeon).", "a core hole of a slab in VASP, in PBEsol and then r²SCAN and then HSE06, 3 runs (98 atoms): 1,341 to 1,643 s each on 16 vCPUs (Intel Xeon)."]}